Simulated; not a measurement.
{"material": "amorphous Si₀.₇Hf₀.₃O₂ on SiGe", "family": "amorphous insulators on silicon, germanium and other cubic channels", "design": {"channel": "SiGe", "host": "Si", "guest": "Hf", "share": 0.3, "nitrogen": 0}, "what": "one cell of amorphous Si₀.₇Hf₀.₃O₂", "formula": "Hf11O74Si26", "method": "Quenched from the melt with the learned potential PET-MAD, which also gave the vibrations, and relaxed with its cell in r²SCAN (our DFT code). The gap with vibrations is from one snapshot, so its difference from the gap at rest is noisy. A gap is at Γ. It passes over one filled level for every 20 anions, and up to as many empty ones that are spread over fewer than ten atoms. The optical permittivity is from r²SCAN in VASP.", "check_against_measurements": {"summary": "This method failed its check, against internal photoemission from one group on 12 channels and photoemission from seven groups on silicon. Between channels, a change in the insulator's conduction edge over the channel's valence edge was 0.68 eV off (root mean square), where 0.5 was allowed and predicting no change gives 0.70. A change of insulator was 0.69 eV off for electrons, against 0.64, and 0.87 for holes, against 0.92. Without silica, both were about twice as far off as predicting no change. Against internal photoemission, the conduction edges of insulators other than silica lay 0.5 eV too low on silicon, on average, and 0.5 eV too high on germanium. Barriers for holes were 0.7 eV too high on average, and Al₂O₃'s and HfO₂'s on silicon 0.9 to 2.3 eV too high. Nine of the alloy channels weren't compared, SiGe among them. The channel's gap, which the barrier for electrons subtracts, is unchecked, as are the density, the permittivity and the bonds.", "properties": {}}, "caveats": ["By our own rule, a cell is partly crystallised if its cations' strongest Bragg peak is over half a perfect crystal's. Glassy ones have 0.15 to 0.4 of it, and some lie between.", "The hybrid's gaps of these glasses can miss those of real films by about 2 eV either way. Silica's is 9.9 eV against a measured 8.9 (Afanas'ev and Stesmans, 2000)."], "quench_ps": 13.8, "partly_crystallised": false, "density_g_cm3": 3.949, "optical_permittivity_zz": 2.563, "gap_ev": {"r2scan": 5.24, "hse06": 6.398, "dielectric_dependent_pbe0": 8.569, "dielectric_dependent_pbe0_with_vibrations": 8.369}, "cations": {"Hf": {"anions_around": 5.273, "median_bond_angstrom": 1.991}, "Si": {"anions_around": 4.038, "median_bond_angstrom": 1.62}}, "largest_force_left_ev_angstrom": 0.042, "structure_from_learned_potential": {"lattice_angstrom": [[12.01, 0.0, 0.0], [0.0, 12.01, 0.0], [0.0, 0.0, 12.01]], "sites_fractional": [["Hf", 0.8997, 0.3608, 0.9191], ["O", 0.6613, 0.8299, 0.284], ["O", 0.7048, 0.1964, 0.8475], ["Si", 0.9679, 0.5283, 0.2], ["Si", 0.0435, 0.2799, 0.2207], ["Si", 0.1268, 0.6977, 0.1233], ["Si", 0.0764, 0.0719, 0.1073], ["O", 0.456, 0.5191, 0.5919], ["O", 0.0443, 0.7531, 0.4598], ["O", 0.1142, 0.0134, 0.9933], ["O", 0.1094, 0.2022, 0.1277], ["O", 0.921, 0.3339, 0.7604], ["Si", 0.844, 0.8437, 0.8467], ["O", 0.8451, 0.8524, 0.7081], ["Si", 0.738, 0.6031, 0.8634], ["O", 0.7089, 0.5865, 0.7306], ["O", 0.4414, 0.5639, 0.0494], ["O", 0.122, 0.689, 0.6801], ["O", 0.779, 0.0082, 0.316], ["O", 0.8381, 0.5099, 0.1723], ["Si", 0.1634, 0.0038, 0.664], ["O", 0.9353, 0.8161, 0.2849], ["O", 0.341, 0.6276, 0.3642], ["O", 0.9676, 0.2782, 0.5554], ["O", 0.4212, 0.8743, 0.9145], ["O", 0.7451, 0.1173, 0.0887], ["Si", 0.8702, 0.3238, 0.6371], ["O", 0.2462, 0.6495, 0.0861], ["Hf", 0.3249, 0.8377, 0.7892], ["O", 0.0416, 0.4303, 0.9522], ["Si", 0.3715, 0.5005, 0.332], ["O", 0.3279, 0.0971, 0.3269], ["O", 0.5635, 0.26, 0.6889], ["O", 0.5224, 0.0539, 0.9779], ["Si", 0.4451, 0.2155, 0.6458], ["Si", 0.5745, 0.7893, 0.1907], ["O", 0.6934, 0.3745, 0.2703], ["Hf", 0.0009, 0.7709, 0.6137], ["Hf", 0.9316, 0.9777, 0.2826], ["O", 0.1217, 1.0, 0.2163], ["O", 0.7492, 0.9328, 0.8825], ["O", 0.499, 0.2596, 0.2478], ["O", 0.2577, 0.4449, 0.0087], ["Hf", 0.2275, 0.2145, 0.7336], ["O", 0.0364, 0.4117, 0.198], ["O", 0.186, 0.552, 0.8347], ["Si", 0.8568, 0.1928, 0.0981], ["Hf", 0.6904, 0.9037, 0.6514], ["O", 0.4797, 0.748, 0.4717], ["O", 0.1009, 0.2597, 0.3397], ["O", 0.1512, 0.0776, 0.778], ["Hf", 0.0607, 0.1769, 0.4716], ["Hf", 0.2829, 0.9649, 0.2559], ["O", 0.454, 0.7728, 0.2483], ["Si", 0.7394, 0.4198, 0.1531], ["O", 0.4433, 0.1358, 0.5415], ["O", 0.5036, 0.475, 0.3205], ["Si", 0.0888, 0.8878, 0.9475], ["O", 0.1325, 0.7333, 0.254], ["O", 0.6871, 0.6107, 0.5266], ["O", 0.3593, 0.9618, 0.1108], ["O", 0.1825, 0.8472, 0.8618], ["Si", 0.3939, 0.7512, 0.3683], ["Si", 0.6735, 0.9398, 0.3628], ["O", 0.6349, 0.4666, 0.084], ["O", 0.2411, 0.5072, 0.6266], ["O", 0.566, 0.2909, 0.4379], ["O", 0.28, 0.9363, 0.6664], ["O", 0.1936, 0.3324, 0.8341], ["Si", 0.5677, 0.3526, 0.3185], ["Si", 0.4605, 0.943, 0.024], ["O", 0.5767, 0.7939, 0.6854], ["O", 0.0274, 0.6079, 0.1083], ["O", 0.9666, 0.8763, 0.891], ["O", 0.8055, 0.4976, 0.9076], ["O", 0.7745, 0.2285, 0.6379], ["Si", 0.0208, 0.7231, 0.3325], ["O", 0.0946, 0.8075, 0.0546], ["Hf", 0.6799, 0.0697, 0.9494], ["Hf", 0.5453, 0.6588, 0.5894], ["O", 0.9268, 0.2057, 0.9828], ["Si", 0.5748, 0.5806, 0.0489], ["O", 0.5636, 0.0149, 0.3548], ["Si", 0.2211, 0.6063, 0.717], ["O", 0.9765, 0.5953, 0.3177], ["O", 0.1762, 0.122, 0.582], ["O", 0.3127, 0.4776, 0.2131], ["O", 0.9914, 0.0455, 0.4176], ["Si", 0.3468, 0.4468, 0.5673], ["O", 0.059, 0.9294, 0.6312], ["O", 0.8102, 0.718, 0.8798], ["Si", 0.1676, 0.4409, 0.9091], ["O", 0.7005, 0.903, 0.4914], ["O", 0.8882, 0.6497, 0.6144], ["O", 0.6145, 0.6731, 0.1382], ["O", 0.3509, 0.3203, 0.6248], ["O", 0.618, 0.6163, 0.9257], ["O", 0.7961, 0.3246, 0.0733], ["O", 0.9153, 0.2311, 0.219], ["Hf", 0.478, 0.1524, 0.3782], ["O", 0.8184, 0.4412, 0.5962], ["O", 0.9424, 0.0509, 0.1269], ["Si", 0.6739, 0.1872, 0.7156], ["O", 0.5612, 0.8777, 0.0895], ["O", 0.3775, 0.1609, 0.751], ["O", 0.6496, 0.0553, 0.6943], ["Si", 0.7821, 0.5696, 0.6137], ["O", 0.3227, 0.4261, 0.4354], ["O", 0.3337, 0.6829, 0.7319], ["Si", 0.3167, 0.5332, 0.0901], ["O", 0.3044, 0.8509, 0.3728]]}, "structure_after_r2scan": {"lattice_angstrom": [[11.457, 0.141, 0.359], [0.141, 11.675, -0.014], [0.359, -0.014, 12.202]], "sites_fractional": [["Hf", 0.886, 0.3409, 0.9011], ["O", 0.6556, 0.8261, 0.285], ["O", 0.7268, 0.2292, 0.8401], ["Si", 0.9572, 0.5354, 0.2007], ["Si", 0.0452, 0.2783, 0.2096], ["Si", 0.1194, 0.7068, 0.1164], ["Si", 0.0847, 0.0642, 0.0943], ["O", 0.4593, 0.5084, 0.5695], ["O", 0.0567, 0.7395, 0.4599], ["O", 0.1263, 0.0101, 0.9781], ["O", 0.1062, 0.2019, 0.1053], ["O", 0.9484, 0.3257, 0.7464], ["Si", 0.8504, 0.8453, 0.8407], ["O", 0.8345, 0.858, 0.7056], ["Si", 0.7337, 0.6035, 0.8626], ["O", 0.6964, 0.5886, 0.7355], ["O", 0.433, 0.5384, 0.0465], ["O", 0.1337, 0.6884, 0.6852], ["O", 0.7659, 0.0203, 0.3271], ["O", 0.8209, 0.5238, 0.1816], ["Si", 0.1791, 0.9968, 0.6572], ["O", 0.9309, 0.8347, 0.3105], ["O", 0.3211, 0.6337, 0.3681], ["O", 0.0077, 0.2834, 0.5392], ["O", 0.4325, 0.8913, 0.9189], ["O", 0.7305, 0.1198, 0.1069], ["Si", 0.8999, 0.3211, 0.6246], ["O", 0.2461, 0.6545, 0.0786], ["Hf", 0.3676, 0.8366, 0.7835], ["O", 0.0253, 0.4158, 0.9462], ["Si", 0.3493, 0.5025, 0.3323], ["O", 0.2899, 0.1038, 0.3603], ["O", 0.5769, 0.2692, 0.6835], ["O", 0.5432, 0.0685, 0.9782], ["Si", 0.4622, 0.2065, 0.6457], ["Si", 0.5614, 0.7955, 0.1964], ["O", 0.6872, 0.3636, 0.2705], ["Hf", 0.0115, 0.767, 0.6126], ["Hf", 0.9302, 0.999, 0.2885], ["O", 0.1292, 0.0001, 0.2055], ["O", 0.7666, 0.9402, 0.9016], ["O", 0.4848, 0.2497, 0.2569], ["O", 0.2334, 0.4362, 0.0234], ["Hf", 0.2291, 0.2101, 0.7334], ["O", 0.0224, 0.412, 0.1908], ["O", 0.1909, 0.5527, 0.8463], ["Si", 0.856, 0.1802, 0.1037], ["Hf", 0.6777, 0.9107, 0.6497], ["O", 0.4613, 0.7493, 0.4785], ["O", 0.119, 0.2651, 0.3146], ["O", 0.1507, 0.0681, 0.7721], ["Hf", 0.112, 0.1759, 0.4494], ["Hf", 0.2868, 0.966, 0.2652], ["O", 0.4302, 0.8055, 0.2619], ["Si", 0.7387, 0.4179, 0.1575], ["O", 0.4797, 0.1128, 0.5515], ["O", 0.4877, 0.4756, 0.3103], ["Si", 0.1024, 0.8817, 0.9301], ["O", 0.1287, 0.7454, 0.2438], ["O", 0.682, 0.6193, 0.538], ["O", 0.3667, 0.9889, 0.1186], ["O", 0.2121, 0.8299, 0.8592], ["Si", 0.3704, 0.7603, 0.3828], ["Si", 0.6587, 0.9395, 0.3636], ["O", 0.6346, 0.459, 0.0843], ["O", 0.2421, 0.4931, 0.6407], ["O", 0.5408, 0.2974, 0.4413], ["O", 0.3022, 0.9268, 0.6658], ["O", 0.2075, 0.3282, 0.8404], ["Si", 0.5531, 0.3492, 0.3186], ["Si", 0.4719, 0.9597, 0.0259], ["O", 0.5451, 0.8111, 0.6947], ["O", 0.0192, 0.6137, 0.1064], ["O", 0.9863, 0.8677, 0.8603], ["O", 0.797, 0.4868, 0.8954], ["O", 0.8017, 0.221, 0.6272], ["Si", 0.02, 0.7297, 0.3366], ["O", 0.081, 0.8125, 0.0437], ["Hf", 0.7088, 0.093, 0.95], ["Hf", 0.5228, 0.6597, 0.597], ["O", 0.895, 0.1754, 0.969], ["Si", 0.5655, 0.575, 0.056], ["O", 0.5357, 0.0071, 0.3473], ["Si", 0.2313, 0.6009, 0.7263], ["O", 0.9695, 0.6024, 0.3161], ["O", 0.2012, 0.1167, 0.5812], ["O", 0.2857, 0.4825, 0.2198], ["O", 0.0102, 0.0587, 0.4123], ["Si", 0.3451, 0.4348, 0.5611], ["O", 0.0719, 0.9264, 0.6197], ["O", 0.8152, 0.7155, 0.8724], ["Si", 0.1608, 0.4353, 0.9145], ["O", 0.678, 0.9065, 0.4924], ["O", 0.8898, 0.6499, 0.6204], ["O", 0.5804, 0.6659, 0.1538], ["O", 0.3562, 0.3033, 0.6112], ["O", 0.6145, 0.626, 0.9392], ["O", 0.815, 0.3248, 0.0813], ["O", 0.9166, 0.2144, 0.224], ["Hf", 0.4571, 0.1513, 0.3917], ["O", 0.8269, 0.4391, 0.5985], ["O", 0.9429, 0.0424, 0.1199], ["Si", 0.6941, 0.1993, 0.7146], ["O", 0.564, 0.8796, 0.0927], ["O", 0.3874, 0.1557, 0.7516], ["O", 0.6646, 0.0626, 0.7161], ["Si", 0.7794, 0.5701, 0.6186], ["O", 0.3023, 0.4225, 0.4362], ["O", 0.3589, 0.6682, 0.7246], ["Si", 0.3007, 0.5262, 0.0935], ["O", 0.2729, 0.861, 0.3952]]}, "run_times": ["r²SCAN and HSE06 on the channel's crystal in our DFT code (8 atoms): 40 s on 16 vCPUs (AMD EPYC).", "melt, quench and vibrations of the glass with PET-MAD, 6 runs (111 atoms): 2,100 to 2,562 s each on 4 vCPUs (AMD EPYC).", "r²SCAN relaxation of the glass in our DFT code, 6 runs (111 atoms): 136 to 384 s each on 16 vCPUs (AMD EPYC, Intel Xeon).", "levels of the glass in our DFT code, once with HSE06 and twice with dielectric-dependent PBE0, 6 runs (111 atoms): 381 to 595 s each on 16 vCPUs (AMD EPYC, Intel Xeon).", "melt and quench of the insulator on the channel with PET-MAD, 10 runs (233 atoms): 739 to 1,615 s each on 16 vCPUs (AMD EPYC, Intel Xeon).", "r²SCAN relaxation of the stack in our DFT code, 10 runs (233 atoms): 182 to 507 s each on 16 vCPUs (AMD EPYC, Intel Xeon)."]}